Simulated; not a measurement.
{"material": "amorphous B₀.₆Si₀.₄O₁.₀₃N₀.₄₄ on 4H-SiC", "family": "amorphous insulators on GaN and silicon carbide", "design": {"channel": "4H-SiC", "host": "B", "guest": "Si", "share": 0.4, "nitrogen": 0.3}, "what": "one periodic stack of amorphous B₀.₆Si₀.₄O₁.₀₃N₀.₄₄ and 4H-SiC(0001), with two interfaces", "formula": "B30C120H24N26O58Si140", "method": "Quenched from the melt with the learned potential PET-MAD, and partly relaxed in r²SCAN with the channel's inner planes held. The barriers use this stack's line-up, HSE06 edges for the channel, and dielectric-dependent PBE0 edges for the vibrating glass. The channel is two mirrored halves, whose backs are capped with hydrogen and face each other across a gap.", "check_against_measurements": {"summary": "Barriers for holes were compared with 18 photoemission values from three groups, mostly of simple oxides on GaN. A change of insulator within one group's values was 0.63 eV off, against 1.03 eV for predicting no change, but among the metal oxides alone it was hardly better than predicting no change. Barriers for electrons failed the same check (1.6 eV off, no better than no change), and oxynitrides, the interface's own dipole and the other properties are unchecked.", "properties": {"barrier for holes": {"bar": "missed, with an error in a change of 0.63 eV, where 0.5 was allowed and predicting no change gives 1.03", "least_change_taken_as_resolved": "0.65 eV"}}, "failed": {"barrier for electrons": "an error in a change of 1.63 eV, against a bar of 0.50 and 1.60 for predicting no change"}}, "known_limit": "Against 12 measured cases on GaN and SiC, ten of this method's conduction edges were within about 0.8 eV, as often high as low. MgO's was about 3 eV too low, and that of an oxide of Al and Ti 1.5 eV too high. So a change in the barrier for electrons between insulators was no better than predicting none.", "caveats": ["By our own rule, a cell is partly crystallised if its cations' strongest Bragg peak is over half a perfect crystal's. Glassy ones have 0.15 to 0.4 of it, and some lie between.", "The hybrid's gaps of these glasses can miss those of real films by about 2 eV either way. Silica's is 9.9 eV against a measured 8.9 (Afanas'ev and Stesmans, 2000), and MgO's barriers on GaN are 2.3 eV for holes and 0.1 for electrons, against a measured 1.2 and 2.8 (Supardan and colleagues, 2019)."], "quench_ps": 13.8, "partly_crystallised": false, "strongest_bragg_peak_of_the_cations": 0.173, "barriers_ev": {"electrons": 2.544, "holes": 2.186}, "r2scan_gap_at_one_k_point_ev": 1.979, "largest_force_left_ev_angstrom": 0.068, "structure_from_learned_potential": {"lattice_angstrom": [[9.228, 5.328, 0.0], [-9.228, 5.328, 0.0], [0.0, 0.0, 47.499]], "sites_fractional": [["Si", 0.0091, 0.5126, 0.5763], ["Si", 0.1639, 0.8371, 0.5799], ["Si", 0.006, 0.0092, 0.5762], ["Si", 0.1743, 0.3435, 0.5762], ["Si", 0.3399, 0.6672, 0.5756], ["Si", 0.3355, 0.1732, 0.5747], ["Si", 0.5067, 0.4969, 0.5775], ["Si", 0.6664, 0.8367, 0.5772], ["Si", 0.4964, 0.9954, 0.5759], ["Si", 0.6653, 0.333, 0.5745], ["Si", 0.8324, 0.6688, 0.5786], ["Si", 0.8294, 0.1753, 0.5771], ["C", 0.1743, 0.6764, 0.5639], ["C", 0.3305, 0.0012, 0.565], ["C", 0.1691, 0.1747, 0.5621], ["C", 0.3409, 0.5027, 0.5631], ["C", 0.5021, 0.8339, 0.5621], ["C", 0.5023, 0.335, 0.5617], ["C", 0.6683, 0.6692, 0.5649], ["C", 0.8344, 0.0064, 0.5654], ["C", 0.6626, 0.1651, 0.5625], ["C", 0.8365, 0.5043, 0.5642], ["C", 0.9988, 0.8357, 0.5648], ["C", 0.0029, 0.3401, 0.5649], ["Si", 0.1682, 0.6693, 0.5241], ["Si", 0.3321, 0.9993, 0.5243], ["Si", 0.167, 0.1683, 0.5232], ["Si", 0.335, 0.5002, 0.5236], ["Si", 0.5002, 0.833, 0.5233], ["Si", 0.5, 0.3337, 0.5229], ["Si", 0.6668, 0.667, 0.5244], ["Si", 0.8332, 0.0012, 0.5245], ["Si", 0.6656, 0.1658, 0.5234], ["Si", 0.8343, 0.5015, 0.5241], ["Si", 0.9997, 0.8332, 0.5245], ["Si", 0.0005, 0.3345, 0.5243], ["C", 0.1667, 0.5, 0.5108], ["C", 0.3333, 0.8333, 0.5108], ["C", 0.1667, 1.0, 0.5108], ["C", 0.3333, 0.3333, 0.5108], ["C", 0.5, 0.6667, 0.5108], ["C", 0.5, 0.1667, 0.5108], ["C", 0.6667, 0.5, 0.5108], ["C", 0.8333, 0.8333, 0.5108], ["C", 0.6667, 1.0, 0.5108], ["C", 0.8333, 0.3333, 0.5108], ["C", 0.0, 0.6667, 0.5108], ["C", 0.0, 0.1667, 0.5108], ["Si", 0.1667, 0.5, 0.4709], ["Si", 0.3333, 0.8333, 0.4709], ["Si", 0.1667, 1.0, 0.4709], ["Si", 0.3333, 0.3333, 0.4709], ["Si", 0.5, 0.6667, 0.4709], ["Si", 0.5, 0.1667, 0.4709], ["Si", 0.6667, 0.5, 0.4709], ["Si", 0.8333, 0.8333, 0.4709], ["Si", 0.6667, 1.0, 0.4709], ["Si", 0.8333, 0.3333, 0.4709], ["Si", 0.0, 0.6667, 0.4709], ["Si", 0.0, 0.1667, 0.4709], ["C", 0.1667, 0.6667, 0.4576], ["C", 0.3333, 0.0, 0.4576], ["C", 0.1667, 0.1667, 0.4576], ["C", 0.3333, 0.5, 0.4576], ["C", 0.5, 0.8333, 0.4576], ["C", 0.5, 0.3333, 0.4576], ["C", 0.6667, 0.6667, 0.4576], ["C", 0.8333, 0.0, 0.4576], ["C", 0.6667, 0.1667, 0.4576], ["C", 0.8333, 0.5, 0.4576], ["C", 0.0, 0.8333, 0.4576], ["C", 0.0, 0.3333, 0.4576], ["Si", 0.1667, 0.6667, 0.4179], ["Si", 0.3333, 0.0, 0.4179], ["Si", 0.1667, 0.1667, 0.4179], ["Si", 0.3333, 0.5, 0.4179], ["Si", 0.5, 0.8333, 0.4179], ["Si", 0.5, 0.3333, 0.4179], ["Si", 0.6667, 0.6667, 0.4179], ["Si", 0.8333, 0.0, 0.4179], ["Si", 0.6667, 0.1667, 0.4179], ["Si", 0.8333, 0.5, 0.4179], ["Si", 0.0, 0.8333, 0.4179], ["Si", 0.0, 0.3333, 0.4179], ["C", 1.0, 0.5, 0.4048], ["C", 0.1667, 0.8333, 0.4048], ["C", 0.0, 0.0, 0.4048], ["C", 0.1667, 0.3333, 0.4048], ["C", 0.3333, 0.6667, 0.4048], ["C", 0.3333, 0.1667, 0.4048], ["C", 0.5, 0.5, 0.4048], ["C", 0.6667, 0.8333, 0.4048], ["C", 0.5, 1.0, 0.4048], ["C", 0.6667, 0.3333, 0.4048], ["C", 0.8333, 0.6667, 0.4048], ["C", 0.8333, 0.1667, 0.4048], ["Si", 1.0, 0.5, 0.3649], ["Si", 0.1667, 0.8333, 0.3649], ["Si", 0.0, 0.0, 0.3649], ["Si", 0.1667, 0.3333, 0.3649], ["Si", 0.3333, 0.6667, 0.3649], ["Si", 0.3333, 0.1667, 0.3649], ["Si", 0.5, 0.5, 0.3649], ["Si", 0.6667, 0.8333, 0.3649], ["Si", 0.5, 1.0, 0.3649], ["Si", 0.6667, 0.3333, 0.3649], ["Si", 0.8333, 0.6667, 0.3649], ["Si", 0.8333, 0.1667, 0.3649], ["C", 0.1667, 0.6667, 0.3516], ["C", 0.3333, 0.0, 0.3516], ["C", 0.1667, 0.1667, 0.3516], ["C", 0.3333, 0.5, 0.3516], ["C", 0.5, 0.8333, 0.3516], ["C", 0.5, 0.3333, 0.3516], ["C", 0.6667, 0.6667, 0.3516], ["C", 0.8333, 0.0, 0.3516], ["C", 0.6667, 0.1667, 0.3516], ["C", 0.8333, 0.5, 0.3516], ["C", 0.0, 0.8333, 0.3516], ["C", 0.0, 0.3333, 0.3516], ["H", 0.1667, 0.6667, 0.3291], ["H", 0.3333, 0.0, 0.3291], ["H", 0.1667, 0.1667, 0.3291], ["H", 0.3333, 0.5, 0.3291], ["H", 0.5, 0.8333, 0.3291], ["H", 0.5, 0.3333, 0.3291], ["H", 0.6667, 0.6667, 0.3291], ["H", 0.8333, 0.0, 0.3291], ["H", 0.6667, 0.1667, 0.3291], ["H", 0.8333, 0.5, 0.3291], ["H", 0.0, 0.8333, 0.3291], ["H", 0.0, 0.3333, 0.3291], ["Si", 0.9978, 0.4984, 0.0002], ["Si", 0.1604, 0.8282, 0.9988], ["Si", 0.0077, 0.0047, 0.0], ["Si", 0.1633, 0.3335, 0.0028], ["Si", 0.3351, 0.6637, 0.0007], ["Si", 0.3307, 0.1703, 0.0015], ["Si", 0.4927, 0.5012, 0.9996], ["Si", 0.6646, 0.8336, 0.9996], ["Si", 0.4992, 0.9969, 0.0001], ["Si", 0.6589, 0.3373, 0.9986], ["Si", 0.8295, 0.6736, 0.9998], ["Si", 0.8335, 0.1676, 0.0], ["C", 0.1664, 0.6661, 0.0122], ["C", 0.3301, 0.9986, 0.0117], ["C", 0.1664, 0.1689, 0.0149], ["C", 0.3304, 0.4988, 0.0147], ["C", 0.4978, 0.8327, 0.0139], ["C", 0.4967, 0.3359, 0.0134], ["C", 0.6614, 0.6654, 0.0134], ["C", 0.8364, 0.0018, 0.0122], ["C", 0.6649, 0.1693, 0.0115], ["C", 0.8307, 0.5026, 0.0114], ["C", 0.9998, 0.8348, 0.0133], ["C", 0.9962, 0.3333, 0.0149], ["Si", 0.1667, 0.6667, 0.0527], ["Si", 0.3324, 0.9991, 0.0525], ["Si", 0.1664, 0.1669, 0.0539], ["Si", 0.3334, 0.5, 0.0537], ["Si", 0.4996, 0.8331, 0.0532], ["Si", 0.4996, 0.3342, 0.0531], ["Si", 0.6655, 0.6662, 0.0529], ["Si", 0.8343, 0.0004, 0.0525], ["Si", 0.6665, 0.1675, 0.0524], ["Si", 0.8325, 0.5003, 0.0524], ["Si", 1.0, 0.8336, 0.053], ["Si", 0.9991, 0.3332, 0.0538], ["C", 0.1667, 0.5, 0.0661], ["C", 0.3333, 0.8333, 0.0661], ["C", 0.1667, 1.0, 0.0661], ["C", 0.3333, 0.3333, 0.0661], ["C", 0.5, 0.6667, 0.0661], ["C", 0.5, 0.1667, 0.0661], ["C", 0.6667, 0.5, 0.0661], ["C", 0.8333, 0.8333, 0.0661], ["C", 0.6667, 1.0, 0.0661], ["C", 0.8333, 0.3333, 0.0661], ["C", 0.0, 0.6667, 0.0661], ["C", 0.0, 0.1667, 0.0661], ["Si", 0.1667, 0.5, 0.106], ["Si", 0.3333, 0.8333, 0.106], ["Si", 0.1667, 1.0, 0.106], ["Si", 0.3333, 0.3333, 0.106], ["Si", 0.5, 0.6667, 0.106], ["Si", 0.5, 0.1667, 0.106], ["Si", 0.6667, 0.5, 0.106], ["Si", 0.8333, 0.8333, 0.106], ["Si", 0.6667, 1.0, 0.106], ["Si", 0.8333, 0.3333, 0.106], ["Si", 0.0, 0.6667, 0.106], ["Si", 0.0, 0.1667, 0.106], ["C", 0.1667, 0.6667, 0.1193], ["C", 0.3333, 0.0, 0.1193], ["C", 0.1667, 0.1667, 0.1193], ["C", 0.3333, 0.5, 0.1193], ["C", 0.5, 0.8333, 0.1193], ["C", 0.5, 0.3333, 0.1193], ["C", 0.6667, 0.6667, 0.1193], ["C", 0.8333, 0.0, 0.1193], ["C", 0.6667, 0.1667, 0.1193], ["C", 0.8333, 0.5, 0.1193], ["C", 0.0, 0.8333, 0.1193], ["C", 0.0, 0.3333, 0.1193], ["Si", 0.1667, 0.6667, 0.159], ["Si", 0.3333, 0.0, 0.159], ["Si", 0.1667, 0.1667, 0.159], ["Si", 0.3333, 0.5, 0.159], ["Si", 0.5, 0.8333, 0.159], ["Si", 0.5, 0.3333, 0.159], ["Si", 0.6667, 0.6667, 0.159], ["Si", 0.8333, 0.0, 0.159], ["Si", 0.6667, 0.1667, 0.159], ["Si", 0.8333, 0.5, 0.159], ["Si", 0.0, 0.8333, 0.159], ["Si", 0.0, 0.3333, 0.159], ["C", 1.0, 0.5, 0.1722], ["C", 0.1667, 0.8333, 0.1722], ["C", 0.0, 0.0, 0.1722], ["C", 0.1667, 0.3333, 0.1722], ["C", 0.3333, 0.6667, 0.1722], ["C", 0.3333, 0.1667, 0.1722], ["C", 0.5, 0.5, 0.1722], ["C", 0.6667, 0.8333, 0.1722], ["C", 0.5, 1.0, 0.1722], ["C", 0.6667, 0.3333, 0.1722], ["C", 0.8333, 0.6667, 0.1722], ["C", 0.8333, 0.1667, 0.1722], ["Si", 1.0, 0.5, 0.212], ["Si", 0.1667, 0.8333, 0.212], ["Si", 0.0, 0.0, 0.212], ["Si", 0.1667, 0.3333, 0.212], ["Si", 0.3333, 0.6667, 0.212], ["Si", 0.3333, 0.1667, 0.212], ["Si", 0.5, 0.5, 0.212], ["Si", 0.6667, 0.8333, 0.212], ["Si", 0.5, 1.0, 0.212], ["Si", 0.6667, 0.3333, 0.212], ["Si", 0.8333, 0.6667, 0.212], ["Si", 0.8333, 0.1667, 0.212], ["C", 0.1667, 0.6667, 0.2253], ["C", 0.3333, 0.0, 0.2253], ["C", 0.1667, 0.1667, 0.2253], ["C", 0.3333, 0.5, 0.2253], ["C", 0.5, 0.8333, 0.2253], ["C", 0.5, 0.3333, 0.2253], ["C", 0.6667, 0.6667, 0.2253], ["C", 0.8333, 0.0, 0.2253], ["C", 0.6667, 0.1667, 0.2253], ["C", 0.8333, 0.5, 0.2253], ["C", 0.0, 0.8333, 0.2253], ["C", 0.0, 0.3333, 0.2253], ["H", 0.1667, 0.6667, 0.2478], ["H", 0.3333, 0.0, 0.2478], ["H", 0.1667, 0.1667, 0.2478], ["H", 0.3333, 0.5, 0.2478], ["H", 0.5, 0.8333, 0.2478], ["H", 0.5, 0.3333, 0.2478], ["H", 0.6667, 0.6667, 0.2478], ["H", 0.8333, 0.0, 0.2478], ["H", 0.6667, 0.1667, 0.2478], ["H", 0.8333, 0.5, 0.2478], ["H", 0.0, 0.8333, 0.2478], ["H", 0.0, 0.3333, 0.2478], ["Si", 0.2637, 0.8189, 0.7094], ["N", 0.4803, 0.3336, 0.9118], ["Si", 0.3881, 0.344, 0.8829], ["O", 0.0723, 0.6487, 0.7868], ["Si", 0.8247, 0.7205, 0.9325], ["B", 0.1955, 0.0263, 0.7129], ["N", 0.9564, 0.6135, 0.6514], ["O", 0.8068, 0.2039, 0.6105], ["N", 0.4549, 0.5537, 0.7782], ["O", 0.5279, 0.4698, 0.6113], ["O", 0.7196, 0.3528, 0.7855], ["O", 0.4531, 0.0473, 0.9223], ["O", 0.2404, 0.6658, 0.6964], ["Si", 0.0746, 0.9471, 0.6369], ["O", 0.9278, 0.8251, 0.6523], ["N", 0.3486, 0.6903, 0.7679], ["B", 0.5687, 0.8997, 0.8929], ["N", 0.9816, 0.4265, 0.685], ["N", 0.675, 0.8917, 0.7788], ["B", 0.0061, 0.7092, 0.8016], ["O", 0.6794, 0.9017, 0.8792], ["B", 0.1922, 0.0719, 0.9538], ["N", 0.5254, 0.0995, 0.8562], ["B", 0.6031, 0.289, 0.7675], ["O", 0.1746, 0.4227, 0.7693], ["Si", 0.112, 0.2507, 0.7799], ["N", 0.7877, 0.8539, 0.9198], ["O", 0.0383, 0.5492, 0.6104], ["Si", 0.5571, 0.4181, 0.9436], ["O", 0.4434, 0.8732, 0.8809], ["O", 0.857, 0.1896, 0.9652], ["O", 0.5899, 0.9274, 0.923], ["Si", 0.0713, 0.4264, 0.8469], ["O", 0.2296, 0.3233, 0.8898], ["O", 0.4129, 0.5788, 0.8522], ["O", 0.0725, 0.8545, 0.8068], ["O", 0.9864, 0.7559, 0.923], ["O", 0.0328, 0.3417, 0.9215], ["O", 0.2085, 0.5431, 0.8273], ["O", 0.2352, 0.5251, 0.6531], ["O", 0.1794, 0.9069, 0.698], ["N", 0.1795, 0.126, 0.6558], ["O", 0.4806, 0.956, 0.6096], ["B", 0.7516, 0.2832, 0.6238], ["B", 0.3782, 0.5531, 0.9509], ["N", 0.6596, 0.8362, 0.9655], ["O", 0.5128, 0.8625, 0.6579], ["B", 0.807, 0.0113, 0.7794], ["O", 0.4489, 0.7469, 0.8176], ["O", 0.6447, 0.8375, 0.6117], ["B", 0.5134, 0.9878, 0.9383], ["O", 0.3164, 0.174, 0.9668], ["Si", 0.1135, 0.1873, 0.6831], ["B", 0.4755, 0.4423, 0.7744], ["Si", 0.1654, 0.4963, 0.6843], ["N", 0.6958, 0.5523, 0.9226], ["B", 0.318, 0.0148, 0.9122], ["Si", 0.8633, 0.2432, 0.6753], ["O", 0.1378, 0.8051, 0.9642], ["B", 0.8066, 0.9339, 0.8939], ["O", 0.1293, 0.499, 0.8782], ["B", 0.5993, 0.4786, 0.9006], ["O", 0.5381, 0.3496, 0.6529], ["O", 0.1943, 0.3608, 0.6942], ["O", 0.5112, 0.1105, 0.6573], ["O", 0.9345, 0.4194, 0.8292], ["B", 0.9127, 0.4687, 0.6623], ["B", 0.5708, 0.3804, 0.6248], ["Si", 0.1821, 0.4323, 0.9038], ["B", 0.0025, 0.1282, 0.8614], ["N", 0.2045, 0.3638, 0.6131], ["N", 0.8057, 0.3277, 0.6516], ["B", 0.7672, 0.6556, 0.8243], ["N", 0.356, 0.6554, 0.6121], ["O", 0.1044, 0.0806, 0.7084], ["Si", 0.4949, 0.8241, 0.6245], ["B", 0.592, 0.2292, 0.8476], ["N", 0.3216, 0.1063, 0.7321], ["B", 0.6903, 0.8688, 0.939], ["N", 0.8604, 0.6151, 0.8124], ["O", 0.3318, 0.1908, 0.609], ["O", 0.0752, 0.0729, 0.8471], ["N", 0.4785, 0.3199, 0.7668], ["N", 0.1988, 0.9954, 0.9295], ["Si", 0.5477, 0.004, 0.6768], ["B", 0.5331, 0.239, 0.6686], ["Si", 0.483, 0.1244, 0.7215], ["O", 0.9292, 0.0487, 0.8846], ["Si", 0.2257, 0.1736, 0.8309], ["O", 0.1921, 0.7797, 0.7403], ["O", 0.5951, 0.1911, 0.7482], ["B", 0.0548, 0.6652, 0.6268], ["N", 0.046, 0.0421, 0.611], ["N", 0.5481, 0.5033, 0.8754], ["N", 0.4451, 0.9585, 0.7071], ["O", 0.5078, 0.9886, 0.966], ["O", 0.9602, 0.1662, 0.6711], ["O", 0.9991, 0.4752, 0.9658], ["Si", 0.8037, 0.4312, 0.8148], ["B", 0.3557, 0.6256, 0.8323], ["Si", 0.005, 0.3333, 0.9547], ["O", 0.2111, 0.2108, 0.7593], ["O", 0.0075, 0.2539, 0.8528], ["O", 0.3554, 0.2546, 0.8534], ["O", 0.3031, 0.9046, 0.7885], ["N", 0.6582, 0.328, 0.6106], ["O", 0.0551, 0.0193, 0.966], ["B", 0.8866, 0.6925, 0.6399], ["O", 0.8214, 0.6626, 0.6136], ["B", 0.2658, 0.5133, 0.6262], ["O", 0.2801, 0.085, 0.8115], ["Si", 0.2303, 0.7509, 0.7713], ["Si", 0.5162, 0.7541, 0.7863], ["B", 0.103, 0.8452, 0.9389], ["Si", 0.1963, 0.2035, 0.6233], ["B", 0.3087, 0.5411, 0.7707], ["O", 0.6703, 0.3601, 0.8379], ["O", 0.2002, 0.2794, 0.8102], ["O", 0.8286, 0.6973, 0.9663], ["N", 0.6657, 0.6718, 0.8345], ["B", 0.219, 0.9473, 0.8025], ["O", 0.5461, 0.2535, 0.6975], ["O", 0.6293, 0.3478, 0.9645], ["B", 0.3305, 0.208, 0.7528], ["N", 0.4677, 0.4927, 0.9624], ["O", 0.3239, 0.5334, 0.9234], ["O", 0.1454, 0.331, 0.9683], ["B", 0.551, 0.5967, 0.8538], ["O", 0.7144, 0.1053, 0.6877], ["O", 0.3426, 0.6397, 0.9666], ["N", 0.128, 0.8196, 0.6178], ["N", 0.9382, 0.1288, 0.7793], ["B", 0.4234, 0.9876, 0.8729], ["O", 0.3014, 0.9874, 0.8839]]}, "structure_after_r2scan": {"lattice_angstrom": [[9.228, 5.328, 0.0], [-9.228, 5.328, 0.0], [0.0, 0.0, 47.499]], "sites_fractional": [["Si", 0.0094, 0.5087, 0.5764], ["Si", 0.1643, 0.8339, 0.5797], ["Si", 0.0062, 0.0054, 0.5763], ["Si", 0.1739, 0.3394, 0.5762], ["Si", 0.3392, 0.6634, 0.5757], ["Si", 0.3368, 0.1702, 0.5747], ["Si", 0.5075, 0.4938, 0.5778], ["Si", 0.6671, 0.8335, 0.5769], ["Si", 0.4968, 0.9919, 0.576], ["Si", 0.6663, 0.3303, 0.5747], ["Si", 0.8325, 0.6658, 0.5787], ["Si", 0.8291, 0.1711, 0.577], ["C", 0.1741, 0.6732, 0.5637], ["C", 0.3316, 0.9987, 0.5649], ["C", 0.1696, 0.1712, 0.5622], ["C", 0.3407, 0.4992, 0.5632], ["C", 0.5021, 0.8307, 0.5621], ["C", 0.503, 0.3325, 0.5618], ["C", 0.6685, 0.6663, 0.5649], ["C", 0.8351, 0.0035, 0.5653], ["C", 0.6625, 0.162, 0.5626], ["C", 0.8372, 0.5019, 0.5643], ["C", 0.9989, 0.8326, 0.5647], ["C", 0.0027, 0.3366, 0.5649], ["Si", 0.1683, 0.6689, 0.5241], ["Si", 0.3323, 0.9989, 0.5243], ["Si", 0.1671, 0.168, 0.5233], ["Si", 0.3352, 0.4997, 0.5237], ["Si", 0.5002, 0.8325, 0.5233], ["Si", 0.5002, 0.3334, 0.5231], ["Si", 0.6667, 0.6663, 0.5245], ["Si", 0.8333, 0.0007, 0.5245], ["Si", 0.6653, 0.1652, 0.5234], ["Si", 0.8344, 0.501, 0.5242], ["Si", 0.9996, 0.8325, 0.5245], ["Si", 0.0004, 0.3338, 0.5243], ["C", 0.1667, 0.5, 0.5108], ["C", 0.3333, 0.8333, 0.5108], ["C", 0.1667, 1.0, 0.5108], ["C", 0.3333, 0.3333, 0.5108], ["C", 0.5, 0.6667, 0.5108], ["C", 0.5, 0.1667, 0.5108], ["C", 0.6667, 0.5, 0.5108], ["C", 0.8333, 0.8333, 0.5108], ["C", 0.6667, 1.0, 0.5108], ["C", 0.8333, 0.3333, 0.5108], ["C", 0.0, 0.6667, 0.5108], ["C", 0.0, 0.1667, 0.5108], ["Si", 0.1667, 0.5, 0.4709], ["Si", 0.3333, 0.8333, 0.4709], ["Si", 0.1667, 1.0, 0.4709], ["Si", 0.3333, 0.3333, 0.4709], ["Si", 0.5, 0.6667, 0.4709], ["Si", 0.5, 0.1667, 0.4709], ["Si", 0.6667, 0.5, 0.4709], ["Si", 0.8333, 0.8333, 0.4709], ["Si", 0.6667, 1.0, 0.4709], ["Si", 0.8333, 0.3333, 0.4709], ["Si", 0.0, 0.6667, 0.4709], ["Si", 0.0, 0.1667, 0.4709], ["C", 0.1667, 0.6667, 0.4576], ["C", 0.3333, 0.0, 0.4576], ["C", 0.1667, 0.1667, 0.4576], ["C", 0.3333, 0.5, 0.4576], ["C", 0.5, 0.8333, 0.4576], ["C", 0.5, 0.3333, 0.4576], ["C", 0.6667, 0.6667, 0.4576], ["C", 0.8333, 0.0, 0.4576], ["C", 0.6667, 0.1667, 0.4576], ["C", 0.8333, 0.5, 0.4576], ["C", 0.0, 0.8333, 0.4576], ["C", 0.0, 0.3333, 0.4576], ["Si", 0.1667, 0.6667, 0.4179], ["Si", 0.3333, 0.0, 0.4179], ["Si", 0.1667, 0.1667, 0.4179], ["Si", 0.3333, 0.5, 0.4179], ["Si", 0.5, 0.8333, 0.4179], ["Si", 0.5, 0.3333, 0.4179], ["Si", 0.6667, 0.6667, 0.4179], ["Si", 0.8333, 0.0, 0.4179], ["Si", 0.6667, 0.1667, 0.4179], ["Si", 0.8333, 0.5, 0.4179], ["Si", 0.0, 0.8333, 0.4179], ["Si", 0.0, 0.3333, 0.4179], ["C", 1.0, 0.5, 0.4048], ["C", 0.1667, 0.8333, 0.4048], ["C", 0.0, 0.0, 0.4048], ["C", 0.1667, 0.3333, 0.4048], ["C", 0.3333, 0.6667, 0.4048], ["C", 0.3333, 0.1667, 0.4048], ["C", 0.5, 0.5, 0.4048], ["C", 0.6667, 0.8333, 0.4048], ["C", 0.5, 1.0, 0.4048], ["C", 0.6667, 0.3333, 0.4048], ["C", 0.8333, 0.6667, 0.4048], ["C", 0.8333, 0.1667, 0.4048], ["Si", 1.0, 0.5, 0.3649], ["Si", 0.1667, 0.8333, 0.3649], ["Si", 0.0, 0.0, 0.3649], ["Si", 0.1667, 0.3333, 0.3649], ["Si", 0.3333, 0.6667, 0.3649], ["Si", 0.3333, 0.1667, 0.3649], ["Si", 0.5, 0.5, 0.3649], ["Si", 0.6667, 0.8333, 0.3649], ["Si", 0.5, 1.0, 0.3649], ["Si", 0.6667, 0.3333, 0.3649], ["Si", 0.8333, 0.6667, 0.3649], ["Si", 0.8333, 0.1667, 0.3649], ["C", 0.1667, 0.6667, 0.3516], ["C", 0.3333, 0.0, 0.3516], ["C", 0.1667, 0.1667, 0.3516], ["C", 0.3333, 0.5, 0.3516], ["C", 0.5, 0.8333, 0.3516], ["C", 0.5, 0.3333, 0.3516], ["C", 0.6667, 0.6667, 0.3516], ["C", 0.8333, 0.0, 0.3516], ["C", 0.6667, 0.1667, 0.3516], ["C", 0.8333, 0.5, 0.3516], ["C", 0.0, 0.8333, 0.3516], ["C", 0.0, 0.3333, 0.3516], ["H", 0.1667, 0.6667, 0.3291], ["H", 0.3333, 0.0, 0.3291], ["H", 0.1667, 0.1667, 0.3291], ["H", 0.3333, 0.5, 0.3291], ["H", 0.5, 0.8333, 0.3291], ["H", 0.5, 0.3333, 0.3291], ["H", 0.6667, 0.6667, 0.3291], ["H", 0.8333, 0.0, 0.3291], ["H", 0.6667, 0.1667, 0.3291], ["H", 0.8333, 0.5, 0.3291], ["H", 0.0, 0.8333, 0.3291], ["H", 0.0, 0.3333, 0.3291], ["Si", 0.9977, 0.4968, 0.0003], ["Si", 0.1597, 0.8256, 0.999], ["Si", 0.0075, 0.0026, 0.0001], ["Si", 0.163, 0.3317, 0.0029], ["Si", 0.3352, 0.662, 0.0006], ["Si", 0.3307, 0.1685, 0.0015], ["Si", 0.4932, 0.4994, 0.9998], ["Si", 0.6654, 0.8326, 0.9999], ["Si", 0.4989, 0.9953, 1.0], ["Si", 0.6591, 0.3347, 0.9992], ["Si", 0.8292, 0.6707, 0.0001], ["Si", 0.8333, 0.1661, 0.0002], ["C", 0.1666, 0.6642, 0.0122], ["C", 0.3301, 0.9969, 0.0116], ["C", 0.1663, 0.1676, 0.0149], ["C", 0.3303, 0.4971, 0.0147], ["C", 0.4977, 0.8315, 0.0139], ["C", 0.4964, 0.334, 0.0137], ["C", 0.6618, 0.6641, 0.0136], ["C", 0.8367, 0.0009, 0.0123], ["C", 0.6645, 0.1673, 0.0116], ["C", 0.8308, 0.5007, 0.0117], ["C", 0.999, 0.8326, 0.0134], ["C", 0.9961, 0.3319, 0.015], ["Si", 0.1669, 0.6663, 0.0526], ["Si", 0.3324, 0.9987, 0.0524], ["Si", 0.1663, 0.1667, 0.0538], ["Si", 0.3333, 0.4996, 0.0536], ["Si", 0.4992, 0.8326, 0.0531], ["Si", 0.4993, 0.3339, 0.0531], ["Si", 0.6653, 0.6658, 0.0529], ["Si", 0.8345, 0.0002, 0.0525], ["Si", 0.6664, 0.167, 0.0524], ["Si", 0.8326, 0.5, 0.0524], ["Si", 0.9998, 0.8333, 0.0529], ["Si", 0.9991, 0.3329, 0.0537], ["C", 0.1667, 0.5, 0.0661], ["C", 0.3333, 0.8333, 0.0661], ["C", 0.1667, 1.0, 0.0661], ["C", 0.3333, 0.3333, 0.0661], ["C", 0.5, 0.6667, 0.0661], ["C", 0.5, 0.1667, 0.0661], ["C", 0.6667, 0.5, 0.0661], ["C", 0.8333, 0.8333, 0.0661], ["C", 0.6667, 1.0, 0.0661], ["C", 0.8333, 0.3333, 0.0661], ["C", 0.0, 0.6667, 0.0661], ["C", 0.0, 0.1667, 0.0661], ["Si", 0.1667, 0.5, 0.106], ["Si", 0.3333, 0.8333, 0.106], ["Si", 0.1667, 1.0, 0.106], ["Si", 0.3333, 0.3333, 0.106], ["Si", 0.5, 0.6667, 0.106], ["Si", 0.5, 0.1667, 0.106], ["Si", 0.6667, 0.5, 0.106], ["Si", 0.8333, 0.8333, 0.106], ["Si", 0.6667, 1.0, 0.106], ["Si", 0.8333, 0.3333, 0.106], ["Si", 0.0, 0.6667, 0.106], ["Si", 0.0, 0.1667, 0.106], ["C", 0.1667, 0.6667, 0.1193], ["C", 0.3333, 0.0, 0.1193], ["C", 0.1667, 0.1667, 0.1193], ["C", 0.3333, 0.5, 0.1193], ["C", 0.5, 0.8333, 0.1193], ["C", 0.5, 0.3333, 0.1193], ["C", 0.6667, 0.6667, 0.1193], ["C", 0.8333, 0.0, 0.1193], ["C", 0.6667, 0.1667, 0.1193], ["C", 0.8333, 0.5, 0.1193], ["C", 0.0, 0.8333, 0.1193], ["C", 0.0, 0.3333, 0.1193], ["Si", 0.1667, 0.6667, 0.159], ["Si", 0.3333, 0.0, 0.159], ["Si", 0.1667, 0.1667, 0.159], ["Si", 0.3333, 0.5, 0.159], ["Si", 0.5, 0.8333, 0.159], ["Si", 0.5, 0.3333, 0.159], ["Si", 0.6667, 0.6667, 0.159], ["Si", 0.8333, 0.0, 0.159], ["Si", 0.6667, 0.1667, 0.159], ["Si", 0.8333, 0.5, 0.159], ["Si", 0.0, 0.8333, 0.159], ["Si", 0.0, 0.3333, 0.159], ["C", 1.0, 0.5, 0.1722], ["C", 0.1667, 0.8333, 0.1722], ["C", 0.0, 0.0, 0.1722], ["C", 0.1667, 0.3333, 0.1722], ["C", 0.3333, 0.6667, 0.1722], ["C", 0.3333, 0.1667, 0.1722], ["C", 0.5, 0.5, 0.1722], ["C", 0.6667, 0.8333, 0.1722], ["C", 0.5, 1.0, 0.1722], ["C", 0.6667, 0.3333, 0.1722], ["C", 0.8333, 0.6667, 0.1722], ["C", 0.8333, 0.1667, 0.1722], ["Si", 1.0, 0.5, 0.212], ["Si", 0.1667, 0.8333, 0.212], ["Si", 0.0, 0.0, 0.212], ["Si", 0.1667, 0.3333, 0.212], ["Si", 0.3333, 0.6667, 0.212], ["Si", 0.3333, 0.1667, 0.212], ["Si", 0.5, 0.5, 0.212], ["Si", 0.6667, 0.8333, 0.212], ["Si", 0.5, 1.0, 0.212], ["Si", 0.6667, 0.3333, 0.212], ["Si", 0.8333, 0.6667, 0.212], ["Si", 0.8333, 0.1667, 0.212], ["C", 0.1667, 0.6667, 0.2253], ["C", 0.3333, 0.0, 0.2253], ["C", 0.1667, 0.1667, 0.2253], ["C", 0.3333, 0.5, 0.2253], ["C", 0.5, 0.8333, 0.2253], ["C", 0.5, 0.3333, 0.2253], ["C", 0.6667, 0.6667, 0.2253], ["C", 0.8333, 0.0, 0.2253], ["C", 0.6667, 0.1667, 0.2253], ["C", 0.8333, 0.5, 0.2253], ["C", 0.0, 0.8333, 0.2253], ["C", 0.0, 0.3333, 0.2253], ["H", 0.1667, 0.6667, 0.2478], ["H", 0.3333, 0.0, 0.2478], ["H", 0.1667, 0.1667, 0.2478], ["H", 0.3333, 0.5, 0.2478], ["H", 0.5, 0.8333, 0.2478], ["H", 0.5, 0.3333, 0.2478], ["H", 0.6667, 0.6667, 0.2478], ["H", 0.8333, 0.0, 0.2478], ["H", 0.6667, 0.1667, 0.2478], ["H", 0.8333, 0.5, 0.2478], ["H", 0.0, 0.8333, 0.2478], ["H", 0.0, 0.3333, 0.2478], ["Si", 0.2712, 0.806, 0.709], ["N", 0.4779, 0.3202, 0.9132], ["Si", 0.3846, 0.3259, 0.8841], ["O", 0.0646, 0.6201, 0.7841], ["Si", 0.8225, 0.7081, 0.9328], ["B", 0.1987, 0.0089, 0.7118], ["N", 0.959, 0.606, 0.6509], ["O", 0.8048, 0.1941, 0.6105], ["N", 0.445, 0.5169, 0.7788], ["O", 0.5306, 0.4658, 0.6117], ["O", 0.7151, 0.318, 0.7864], ["O", 0.4529, 0.0369, 0.9213], ["O", 0.2472, 0.6515, 0.697], ["Si", 0.0771, 0.9407, 0.6369], ["O", 0.9319, 0.819, 0.6526], ["N", 0.3384, 0.6528, 0.7678], ["B", 0.5606, 0.8785, 0.8933], ["N", 0.9911, 0.4181, 0.6833], ["N", 0.6689, 0.8533, 0.7775], ["B", 0.0007, 0.6771, 0.8006], ["O", 0.6701, 0.8791, 0.8796], ["B", 0.1939, 0.0673, 0.954], ["N", 0.5196, 0.0723, 0.8576], ["B", 0.6006, 0.2587, 0.768], ["O", 0.1649, 0.3839, 0.7703], ["Si", 0.1064, 0.2129, 0.7809], ["N", 0.7816, 0.8385, 0.9202], ["O", 0.0429, 0.5426, 0.6104], ["Si", 0.5538, 0.4083, 0.9444], ["O", 0.4311, 0.8452, 0.8824], ["O", 0.8566, 0.1875, 0.9654], ["O", 0.5874, 0.9163, 0.9231], ["Si", 0.0706, 0.4034, 0.8466], ["O", 0.2276, 0.3074, 0.8917], ["O", 0.4061, 0.5398, 0.8495], ["O", 0.069, 0.8197, 0.8083], ["O", 0.9852, 0.7475, 0.9231], ["O", 0.0313, 0.3368, 0.9216], ["O", 0.2042, 0.5165, 0.826], ["O", 0.254, 0.5162, 0.6541], ["O", 0.1826, 0.8889, 0.6971], ["N", 0.1821, 0.1172, 0.6556], ["O", 0.4795, 0.9488, 0.6095], ["B", 0.7514, 0.2755, 0.6238], ["B", 0.3772, 0.5476, 0.951], ["N", 0.6613, 0.8348, 0.966], ["O", 0.5183, 0.8543, 0.6574], ["B", 0.8014, 0.9722, 0.779], ["O", 0.447, 0.7179, 0.8169], ["O", 0.6466, 0.8329, 0.6113], ["B", 0.5128, 0.98, 0.9381], ["O", 0.3172, 0.1726, 0.9668], ["Si", 0.1169, 0.1747, 0.6833], ["B", 0.4685, 0.407, 0.7756], ["Si", 0.1738, 0.4842, 0.6843], ["N", 0.6945, 0.5397, 0.9232], ["B", 0.3145, 0.0019, 0.9122], ["Si", 0.8694, 0.2351, 0.6743], ["O", 0.1335, 0.7978, 0.9647], ["B", 0.7985, 0.9156, 0.894], ["O", 0.1307, 0.4826, 0.8772], ["B", 0.5982, 0.4633, 0.9012], ["O", 0.5399, 0.3415, 0.6532], ["O", 0.1969, 0.3465, 0.6951], ["O", 0.5154, 0.1024, 0.657], ["O", 0.9306, 0.3921, 0.8295], ["B", 0.9183, 0.461, 0.6614], ["B", 0.5725, 0.3748, 0.6251], ["Si", 0.1818, 0.421, 0.904], ["B", 0.9994, 0.1055, 0.862], ["N", 0.2053, 0.3578, 0.6132], ["N", 0.8079, 0.3197, 0.6514], ["B", 0.765, 0.6269, 0.8234], ["N", 0.3566, 0.6498, 0.6122], ["O", 0.1068, 0.0629, 0.7077], ["Si", 0.4966, 0.8176, 0.624], ["B", 0.5868, 0.201, 0.8485], ["N", 0.3237, 0.087, 0.731], ["B", 0.6869, 0.858, 0.9392], ["N", 0.8553, 0.583, 0.8114], ["O", 0.3345, 0.1878, 0.6089], ["O", 0.0693, 0.0437, 0.8489], ["N", 0.4746, 0.286, 0.7681], ["N", 0.1999, 0.9881, 0.9302], ["Si", 0.5539, 0.9957, 0.676], ["B", 0.5377, 0.2307, 0.6686], ["Si", 0.4867, 0.1094, 0.7207], ["O", 0.9197, 0.0328, 0.885], ["Si", 0.2215, 0.1407, 0.8329], ["O", 0.2066, 0.7731, 0.7404], ["O", 0.5968, 0.1676, 0.7477], ["B", 0.058, 0.6589, 0.6266], ["N", 0.0479, 0.0357, 0.6111], ["N", 0.5452, 0.4835, 0.8758], ["N", 0.4512, 0.9458, 0.7061], ["O", 0.5079, 0.9859, 0.9658], ["O", 0.9644, 0.1551, 0.6713], ["O", 0.9985, 0.4724, 0.9659], ["Si", 0.7982, 0.4006, 0.8153], ["B", 0.3517, 0.5943, 0.8308], ["Si", 0.0041, 0.3306, 0.9547], ["O", 0.2065, 0.1746, 0.7604], ["O", 0.0115, 0.233, 0.8526], ["O", 0.3488, 0.2294, 0.8555], ["O", 0.3001, 0.8698, 0.7906], ["N", 0.6596, 0.323, 0.6109], ["O", 0.0564, 0.0152, 0.9661], ["B", 0.8902, 0.6871, 0.6398], ["O", 0.8229, 0.6596, 0.6137], ["B", 0.2721, 0.5068, 0.6264], ["O", 0.277, 0.047, 0.8154], ["Si", 0.2283, 0.7237, 0.7709], ["Si", 0.5088, 0.7182, 0.7854], ["B", 0.1007, 0.8381, 0.9392], ["Si", 0.1978, 0.1971, 0.6233], ["B", 0.2982, 0.5036, 0.7712], ["O", 0.6664, 0.3322, 0.8386], ["O", 0.1973, 0.2424, 0.8108], ["O", 0.8259, 0.6897, 0.9665], ["N", 0.663, 0.6423, 0.8335], ["B", 0.2163, 0.9122, 0.8047], ["O", 0.5512, 0.2425, 0.6975], ["O", 0.6286, 0.3418, 0.9653], ["B", 0.3287, 0.1794, 0.7532], ["N", 0.4669, 0.488, 0.9626], ["O", 0.3223, 0.5271, 0.9234], ["O", 0.1446, 0.3289, 0.9684], ["B", 0.5477, 0.5675, 0.8526], ["O", 0.7203, 0.0982, 0.687], ["O", 0.3445, 0.6371, 0.9666], ["N", 0.129, 0.8139, 0.6177], ["N", 0.9325, 0.0902, 0.7801], ["B", 0.4144, 0.9615, 0.874], ["O", 0.2921, 0.9625, 0.8845]]}, "definitions": "The barrier for holes is the channel's valence edge less the insulator's, and that for electrons is the insulator's conduction edge less the channel's. By our own rule, the glass's valence edge passes over one filled level for every 20 anions, which in oxides usually puts it 0.2 to 0.7 eV under the highest, and with nitrogen can put it further. Its conduction edge passes over up to as many empty levels that are spread over fewer than ten atoms.", "run_times": ["r²SCAN and HSE06 on the channel's crystal (8 atoms): 8 s on 16 vCPUs (Intel Xeon).", "melt, quench and vibrations of the glass with PET-MAD, 6 runs (129 atoms): 2,618 to 5,615 s each on 4 vCPUs (AMD EPYC).", "r²SCAN relaxation of the glass in the DFT code, 6 runs (129 atoms): 189 to 441 s each on 16 vCPUs (AMD EPYC, Intel Xeon).", "levels of the glass in the DFT code, once with HSE06 and twice with dielectric-dependent PBE0, 6 runs (129 atoms): 208 to 407 s each on 16 vCPUs (AMD EPYC).", "melt and quench of the insulator on the channel with PET-MAD, 10 runs (302 atoms): 709 to 1,896 s each on 16 vCPUs (AMD EPYC, Intel Xeon).", "r²SCAN relaxation of the stack in the DFT code, 10 runs (398 atoms): 198 to 577 s each on 16 vCPUs (AMD EPYC, Intel Xeon)."]}